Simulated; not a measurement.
{"formula": "SrYCuS3", "space_group": "Pnma", "property": "electric field gradients and quadrupole couplings", "method": {"name": "r²SCAN", "program": "dft", "known_error": "In our tests on 74 crystals, 83 quadrupole couplings of various elements lay typically 10% from the measured ones, and within 25% four times in five, though small ones can be far off."}, "notes": ["The gradients are for atoms at rest. Vzz is the tensor's principal value of largest size. A coupling is the size of eQVzz/h, for the isotope's tabulated quadrupole moment Q (Stone, IAEA, INDC(NDS)-0833, 2021). A site's number counts its element's sites in the structure's order.", "The remaining notes are on the crystal's structure and ground state.", "r²SCAN puts Cu's and Ag's filled d levels too high, so such a compound's gap is typically 0.6 to 1.1 eV too narrow, and can close."], "caution": "Some of these results are doubtful; see the notes after them.", "structure": {"cell": {"a": 10.267, "b": 3.932, "c": 12.987}, "sites": [["Sr", "4c", 0.2247, 0.25, 0.0018], ["Y", "4c", 0.4832, 0.25, 0.7584], ["Cu", "4c", 0.2659, 0.25, 0.2767], ["S", "4c", 0.0921, 0.25, 0.3903], ["S", "4c", 0.237, 0.25, 0.6741], ["S", "4c", 0.4495, 0.25, 0.3812]], "relaxed_in": "r²SCAN", "starting_structure": "a guess, made by putting other elements into another crystal's structure, and relaxing or resizing it with learned potentials"}, "values": {"sites": {"Sr": {"Vzz_1e21_V_per_m2": 1.6, "asymmetry": 0.73, "isotope": "87Sr", "quadrupole_coupling_size_MHz": 11.8, "highest_NQR_line_MHz": 1.87}, "Y": {"Vzz_1e21_V_per_m2": -1.47, "asymmetry": 0.93}, "Cu": {"Vzz_1e21_V_per_m2": -1.14, "asymmetry": 0.66, "Vzz_axis": "at 12° to its shortest bond (to S)", "isotope": "63Cu", "quadrupole_coupling_size_MHz": 6.04, "highest_NQR_line_MHz": 3.23}, "S1": {"Vzz_1e21_V_per_m2": 4.17, "asymmetry": 0.04, "isotope": "33S", "quadrupole_coupling_size_MHz": 6.99, "highest_NQR_line_MHz": 3.5}, "S2": {"Vzz_1e21_V_per_m2": 3.95, "asymmetry": 0.88, "isotope": "33S", "quadrupole_coupling_size_MHz": 6.63, "highest_NQR_line_MHz": 3.72}, "S3": {"Vzz_1e21_V_per_m2": 3.85, "asymmetry": 0.02, "isotope": "33S", "quadrupole_coupling_size_MHz": 6.46, "highest_NQR_line_MHz": 3.23}}}, "ground_state": {"method": "r²SCAN", "program": "dft", "energy_above_hull_meV_per_atom": 0, "magnetic_order": "none"}, "notes_on_the_results": {"notes": ["By Löwdin's projections, Cu's d orbitals hold 9.77 electrons, and dxy + dx²−y² − (dxz + dyz)/2 − dz² is +0.01, with z along the axis of Vzz. These counts move charge from anions to cations, so they compare only between sites with like neighbours, and to about 0.03 electron. A positive imbalance makes Vzz more positive, but uneven p orbitals, which aren't counted, often outweigh it.", "Where the asymmetry is near 1, Vzz's sign and axis say little."]}, "run_times": {"this_property": ["r²SCAN single point with electric field gradients (24 atoms, 84 k-points): 11 s on 16 vCPUs (AMD EPYC).", "r²SCAN single point (24 atoms, 84 k-points): 22 s on 16 vCPUs (AMD EPYC).", "Together these used 8.8 vCPU-minutes."]}}